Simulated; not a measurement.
{"formula": "ScZr2Al", "space_group": "P4/mmm", "property": "Bader charges", "method": {"name": "r²SCAN, with Bader's analysis of the density", "program": "our DFT code", "known_error": "In our tests on over 100 crystals, our DFT code's and VASP's mean charges of an element differed by 0.01 e in the median, and by about 0.3 e at most, in perchlorates, where our DFT code's match a calculation with all the electrons."}, "notes": ["A Bader charge is not an oxidation state: in a salt it's usually smaller, and in an alloy it also counts how the atoms share the space.", "Our own script averages the atoms' charges, and gives any maximum of the density on a bond between two like atoms of a non-metal or metalloid to those atoms.", "Electrons between the atoms, as in an electride, count as an atom's unless the density has a maximum there."], "values": {"mean_charges_e": {"Sc": 1.15, "Zr": 0.18, "Al": -1.5}, "mean_basin_volumes_Å3": {"Sc": 13.1, "Zr": 22.0, "Al": 26.9}}, "structure": {"cell": {"a": 4.377, "c": 4.381}, "sites": [["Sc", "1a", 0, 0, 0], ["Zr", "2e", 0, 0.5, 0.5], ["Al", "1c", 0.5, 0.5, 0]], "relaxed_in": "r²SCAN", "starting_structure": "a calculated one from the Alexandria database"}, "ground_state": {"method": "r²SCAN", "program": "our DFT code", "energy_above_hull_meV_per_atom": 32, "magnetic_order": "none"}, "run_times": {"this_property": ["Our DFT code, r²SCAN single point with Bader charges (4 atoms, 2,420 k-points): 12 s on 4 vCPUs (AMD EPYC)."]}}